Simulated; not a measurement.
{"formula": "Sc2Rh3Ge5", "space_group": "Cmc2_1", "property": "relaxed structure and formation energy", "method": {"name": "r²SCAN", "program": "dft", "known_error": "On alloys and other crystals with few anions or none in our tests, it missed measured formation enthalpies by 0.05 eV per atom and volumes by 1.5% on average. Its competing phases and elements may have used any of our builds. Put on one zero, their energies agreed within 0.13 meV per atom in nine of ten, but about one magnetic run in fifty ended in another state."}, "notes": ["A learned potential took the relaxation's first steps, and DFT finished it. No distortion of lower symmetry was looked for, except any that an order of spins or orbitals brings, so the crystal may be unstable against one.", "The hull is built from a list of measured and predicted phases of these elements, in the same method. Most of those were relaxed by a learned potential and then loosely by DFT, which in a few left the potential's cell as it was.", "In our tests the cohesive energies of 22 transition metals missed by 0.4 eV per atom on average, and a compound carries its elements' errors in proportion.", "The states at the Fermi level are averaged over about 0.1 eV.", "A label such as Sc1 counts that element's sites, in the structure's order.", "The formation energy is relative to hcp Sc (ferromagnetic in r²SCAN, unlike the real metal; the moments lower that metal by about 40 meV per Sc atom), fcc Rh and diamond Ge."], "caution": "Some of these results are doubtful; see the notes after them.", "values": {"formation_energy_eV_per_atom": -0.725, "energy_above_hull_meV_per_atom": 43, "cohesive_energy_eV_per_atom": 5.1, "band_gap_eV": 0.0, "states_at_fermi_level_per_eV_per_atom": 0.35, "unenhanced_sommerfeld_coefficient_mJ_per_K2_per_mol_of_atoms": 0.83, "density_g_per_cm3": 7.7, "volume_Å3_per_atom": 16.44, "magnetic_order": "none", "dimensions_of_bonding": 3, "is_polar": true, "nearest_neighbours_Å": {"Rh–Ge": 2.4, "Sc–Rh": 2.72, "Sc–Ge": 2.81}, "neighbours": {"Sc1": "6 Rh at 2.72 to 3.42 Å, 8 Ge at 2.81 to 3.11 Å and 2 Sc at 3.49 Å", "Sc2": "9 Ge at 2.84 to 3.36 Å and 5 Rh (2 at 3.11 and 3 at 3.24 Å)", "Rh1": "6 Ge at 2.45 to 2.61 Å and 3 Sc (1 at 2.72 and 2 at 3.11 Å)", "Rh2": "7 Ge at 2.52 to 2.57 Å and 2 Sc at 3.24 Å", "Rh3": "5 Ge at 2.40 to 2.57 Å and 5 Sc (2 at 2.89, 2 at 3.08 and 1 at 3.24 Å)", "Ge1": "3 Rh (2 at 2.40 and 1 at 2.47 Å), 1 Ge at 2.77 Å and 4 Sc (2 at 2.84, 1 at 3.07 and 1 at 3.11 Å)", "Ge2": "4 Rh (1 at 2.45, 2 at 2.54 and 1 at 2.57 Å), 3 Sc (2 at 2.92 and 1 at 3.17 Å) and 3 Ge at 2.92 Å", "Ge3": "3 Rh (2 at 2.52 and 1 at 2.55 Å), 4 Ge (1 at 2.77 and 3 at 2.92 Å) and 3 Sc (2 at 2.84 and 1 at 3.19 Å)", "Ge4": "4 Rh (1 at 2.53, 1 at 2.54 and 2 at 2.61 Å), 1 Ge at 2.67 Å and 2 Sc at 3.06 Å", "Ge5": "4 Rh (1 at 2.50, 2 at 2.56 and 1 at 2.57 Å), 1 Ge at 2.67 Å and 5 Sc (2 at 2.81, 2 at 3.08 and 1 at 3.36 Å) [2 more Ge at 3.17 Å]"}, "shortest_distances_of_other_pairs_Å": {"Rh–Rh": 3.85}, "lowest_mixture_of_other_formulas": [{"formula": "Sc4Rh7Ge6", "space_group": "Im-3m", "share_of_atoms": 0.567, "formation_energy_eV_per_atom": -0.982, "structure_is_from": "the Materials Project"}, {"formula": "ScRhGe2", "space_group": "Pbam", "share_of_atoms": 0.267, "formation_energy_eV_per_atom": -0.793, "structure_is_from": "Alexandria"}, {"formula": "Ge", "share_of_atoms": 0.167}], "energy_above_that_mixture_meV_per_atom": 43}, "structure": {"cell": {"a": 4.085, "b": 24.092, "c": 6.68}, "sites": [["Sc", "4a", 0, 0.0206, 0], ["Sc", "4a", 0, 0.3246, 0.0117], ["Rh", "4a", 0, 0.1058, 0.2666], ["Rh", "4a", 0, 0.2799, 0.5005], ["Rh", "4a", 0, 0.4462, 0.2174], ["Ge", "4a", 0, 0.101, 0.6352], ["Ge", "4a", 0, 0.2066, 0.2204], ["Ge", "4a", 0, 0.2084, 0.783], ["Ge", "4a", 0, 0.3849, 0.5247], ["Ge", "4a", 0, 0.4551, 0.8348]], "relaxed_in": "r²SCAN", "before_relaxation": {"source": "a calculated one from the Alexandria database", "space_group": "Cmc2_1", "cell": {"a": 4.117, "b": 24.28, "c": 6.722}, "sites": [["Sc", "4a", 0, 0.0203, 0], ["Sc", "4a", 0, 0.3245, 0.0073], ["Rh", "4a", 0, 0.105, 0.2666], ["Rh", "4a", 0, 0.2795, 0.4988], ["Rh", "4a", 0, 0.4465, 0.2184], ["Ge", "4a", 0, 0.1014, 0.6367], ["Ge", "4a", 0, 0.206, 0.2191], ["Ge", "4a", 0, 0.2078, 0.7804], ["Ge", "4a", 0, 0.3844, 0.5231], ["Ge", "4a", 0, 0.4551, 0.8365]]}}, "notes_on_the_results": {"notes": ["Learned potentials relaxed some other structures of this formula and put them higher, and DFT didn't calculate them, so one may still be lower. The nearest is in space group C2/c, and is estimated to lie about 40 meV per atom higher.", "The relaxed crystal is itself among the listed phases, one from Alexandria.", "No lower state came from starting with parallel spins."]}, "run_times": {"relaxation_and_ground_state": ["The learned potential PET-MAD, first guess at the structure, which DFT may not use (20 atoms): 16 s on 4 vCPUs (Intel Xeon).", "r²SCAN single point, 5 runs (20 atoms): from 26 s (36 k-points, spin-polarised) to 2.0 min (336 k-points) on 4 vCPUs, summing to 4.7 min.", "r²SCAN relaxation (20 atoms, 120 k-points, 5 steps): 3.0 min on 4 vCPUs (Intel Xeon Platinum 8488C).", "r²SCAN single point with band energies (20 atoms, 144 k-points, bands at 168 k-points): 4 s on one H100 GPU.", "Together these used 32 vCPU-minutes and 4 s of an H100."]}}